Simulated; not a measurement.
{"formula": "Ge", "space_group": "Fd-3m", "property": "point defect", "of": {"defect": "Si on Ge's site"}, "method": {"name": "r²SCAN supercell at one k-point, searched from several starting structures in PBEsol, corrected for its size, and set against HSE06's band edges, with the energies of the states that are stable or nearly so from a larger supercell of 128 atoms", "program": "VASP 6.6.1, with our DFT code for the band edges and the permittivity, and pydefect 0.10.1 for the correction", "known_error": "This sort of defect wasn't checked systematically, but donors' levels deeper than 0.1 eV were 0.4 eV from measured ones on average, and anion vacancies' 0.6 eV; formation energies were 0.5 eV off for Schottky and Frenkel pairs, nearly all in halides, and a like calculation of neutral oxygen vacancies was 0.8 eV off; those tests had no larger supercell. This method failed a later check on impurities in Ge, which was that check's only host with a gap under 1 eV. It missed 7 of 21 measured levels, and we allowed at most a fifth. With each missed one put at a band edge, it was off by 24% of the gap on average, and a guess of mid-gap by 23%. That leaves out 9 more, which it hadn't settled or hadn't been run for."}, "notes": ["Only the nearest neighbours are listed, so longer bonds may be left out."], "caution": "Some of these results are doubtful; see the notes after them.", "structure": {"origin_choice": 2, "cell": {"a": 5.673}, "sites": [["Ge", "8a", 0.125, 0.125, 0.125]], "relaxed_in": "r²SCAN", "starting_structure": "a measured one from the Crystallography Open Database"}, "values": {"host_band_gap_eV": 0.77, "stable_charges": [0], "transition_levels": [], "formation_energy_with_fermi_level_at_valence_band_top_eV": {"0": 0.06}, "formation_energy_with_fermi_level_in_mid_gap_eV": 0.06, "growth_for_these_energies": {"favours_the_defect": "most", "chemical_potentials_from_elements_at_0_K_eV": {"Si": 0.0, "Ge": 0.0}, "in_equilibrium_with": ["elemental Si"]}}, "ground_state": {"method": "r²SCAN", "program": "our DFT code", "energy_above_hull_meV_per_atom": 0, "magnetic_order": "none"}, "notes_on_the_results": {"notes": ["Charges from +2 to −2 were calculated, in a supercell of 54 atoms whose images lie 12.0 Å apart. There, at one mean-value k-point, away from Γ, VASP relaxed 13 defect structures with PBEsol, and then, with r²SCAN, the best at each charge that the defect held. A relaxation stops, often at its first step in the second functional, once it is predicted to gain under 4 meV more in the first or 8 meV in the second, and that gain is counted. One that runs out of steps may have up to 50 meV left. The size correction (after Kumagai and Oba) uses a static permittivity of 17.5. Across a direct gap of only 0.37 eV that permittivity may be too large, and so the correction too small.", "Aligned by the mean electrostatic potential, HSE06's valence-band top lies 0.12 eV below r²SCAN's, and its conduction-band bottom 0.24 eV above r²SCAN's, whose gap is 0.41 eV with the supercell's settings. Unless it is said below, a deep level stays put while those edges move, so its depth changes by that edge's shift.", "With r²SCAN, VASP also relaxed the states that are stable or nearly so in a larger supercell, of 128 atoms whose images lie 16.0 Å apart, and corrected them likewise. That changed their energies by 0.00 eV at 0. The results include those changes, while the structures and any other state's energy are the first cell's. Counting from the valence-band top, the first cell alone gave no level in the gap.", "The defect is neutral at every Fermi level, with no level in the gap.", "At a charge of 0, it has 4 Ge at 2.42 Å, where Ge had 4 Ge at 2.46 Å.", "These energies put the crystal 1 meV per atom above its competing phases of other formulas, which is within the functional's error, so it is taken as level with them, which narrows the chemical potentials' range or fixes them.", "The remaining notes are on the crystal's structure and ground state.", "In r²SCAN, a gap as narrow as this crystal's is often half the real one, or less."]}, "run_times": {"this_property": ["Our DFT code, r²SCAN single point (2 atoms, 6×6×6 k-mesh): 4 s on 4 vCPUs (Intel Xeon).", "Our DFT code, HSE06 single point with band energies (2 atoms, 7×7×7 k-mesh, bands at 3 k-points): 10 s on 16 vCPUs (AMD EPYC).", "Our DFT code, r²SCAN single point with band energies (2 atoms, 7×7×7 k-mesh, bands at 4 k-points): 5 s on 4 vCPUs (Intel Xeon).", "Our DFT code, r²SCAN DFPT Γ-point phonons, permittivity and Born charges with their ground state (2 atoms, 9×9×9 k-mesh, 9×9×9 k-mesh for the density and further k-points of its own for the field's response): 20 s on 4 vCPUs (Intel Xeon).", "pydefect, finite-size charge corrections, 12 runs: 2 s each on 4 vCPUs (AMD EPYC), summing to 24 s.", "Its runs, timed or not, include those on the perfect crystal, and any on an element, but not those behind its hull of competing phases."]}}